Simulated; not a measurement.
{"formula": "Ca3Ga3Al", "space_group": "C2/m", "property": "orbital make-up of the electronic states", "method": {"name": "r²SCAN, with Löwdin's projections of the states", "program": "our DFT code", "known_error": "In our tests on 61 crystals, our DFT code and VASP agreed within 0.05 eV on a centre and 1 point on a share nine times in ten, but another choice of orbitals often changes a share by 10 to 60% of itself, and typically moves a centre by 0.1 eV, or by 0.3 for an early metal's d and 0.7 for a metal's p."}, "notes": ["Our DFT code projects the states on free atoms' orbitals, made orthogonal by Löwdin's method, and our own script averages over energy, so counts and shares are approximate.", "A shell's centre is the mean energy of the middle 80% of its filled states, over all its element's atoms, and its marks are the means around their 10% and 90% points. Its count includes its share of the bonds, so a formally empty shell has one too.", "Energies are from the Fermi level, and states are counted down to −17 eV. A shell may have gaps between its marks, so its centre is a mean and needn't be a level. Weight in a distant band can pull a mark far out, and the centre too.", "Densities of states are of both spins, and are converged to about 5%, except beside narrow peaks and in dips. Those at the Fermi level are averaged over about 0.1 eV, so beside a steep edge they take in its tail.", "The rest of the states lies in shells that aren't named, such as most elements' outer s, or in no orbital, as between the atoms. Most metals' empty p shells aren't projected on, so their neighbours' counts and shares take in part of that weight.", "The empty d shell of Ca is projected on for the shares, and not for the counts.", "The d shell of Ca is wide enough to take in part of the neighbours' states, so its weight at the Fermi level can be too high."], "values": {"filled_shells": {"Ga 4s": {"electrons_per_atom": 1.3, "centre_eV": -6.13, "lower_mark_eV": -8.2, "upper_mark_eV": -2.5}, "Ga 4p": {"electrons_per_atom": 2.9, "centre_eV": -1.89, "lower_mark_eV": -5.5, "upper_mark_eV": -0.3}, "Al 3p": {"electrons_per_atom": 2.4, "centre_eV": -2.94, "lower_mark_eV": -7.2, "upper_mark_eV": -0.7}}, "states_at_the_fermi_level_per_eV_per_atom": 0.5, "mean_states_per_eV_per_atom_in_ranges_from_the_fermi_level": {"−1.5 to 0 eV": 0.56, "−0.3 to 0 eV": 0.5, "0 to 0.3 eV": 0.45, "0 to 1.5 eV": 0.48}, "shares_at_the_fermi_level_percent": {"Ga 4p": 52, "Ca 3d": 34, "Al 3p": 6, "Ga 4s": 3, "the rest": 6}, "states_at_the_fermi_level_per_eV_per_atom_of_its_element": {"Ca 3d": 0.4, "Ga 4s": 0.031, "Ga 4p": 0.6, "Al 3p": 0.2}}, "structure": {"cell": {"a": 11.102, "b": 4.445, "c": 14.686, "beta": 110.79}, "sites": [["Ca", "4i", 0.0261, 0, 0.3797], ["Ca", "4i", 0.1065, 0, 0.9228], ["Ca", "4i", 0.2437, 0, 0.2262], ["Ga", "4i", 0.372, 0, 0.4593], ["Ga", "4i", 0.3981, 0, 0.9241], ["Ga", "4i", 0.4574, 0, 0.7683], ["Al", "4i", 0.2599, 0, 0.599]], "relaxed_in": "r²SCAN", "starting_structure": "a calculated one from the Alexandria database"}, "ground_state": {"method": "r²SCAN", "program": "our DFT code", "energy_above_hull_meV_per_atom": 4, "magnetic_order": "none"}, "notes_on_the_results": {"notes": ["Within 1.5 eV of the Fermi level the density of states, per eV and atom and averaged over about 0.1 eV, is highest (0.72) at +1.10 eV. Within 1.5 eV of the Fermi level it is lowest (0.26) at +0.50 eV."]}, "run_times": {"this_property": ["Our DFT code, r²SCAN single point with density of states, 2 runs (14 atoms, 9×9×9 k-mesh, 16×16×16 k-mesh for the density of states): 13 to 14 min each on 16 vCPUs (AMD EPYC).", "Of these, the runs added for the analysis of the shells (methods run: r²SCAN) used 3.6 vCPU-hours.", "Of these, the runs added for the analysis of the Fermi level (methods run: r²SCAN) used 3.6 vCPU-hours.", "A calculation may also rest on runs that weren't added for it."]}}